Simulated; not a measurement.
{"series": "The intrinsic stacking fault on (1 1 1), with the vector 1/6[1 1 -2], in fcc conductors", "what_changes": "the conductor", "about": "These values are gathered from the members' own records, and the series may have further members that aren't given here. A pair of members is compared in the methods that have both. The methods disagree on it if two put it in opposite orders, each by more than any stated margin, and it's otherwise too close to tell if one is within that margin. Signs are counted likewise. A percentage is null where the mean size is within the margin. Agreement between methods doesn't show that they're right.", "quantities": [{"quantity": "the specific resistance at 300 K, in fΩ m²", "methods_and_checks": ["Plane-wave DFT, of a sharp fault that r²SCAN relaxed. A resistance is from the Landauer transmission, and leaves out the perfect crystals' ballistic one. This method missed its lab check. Aluminium's coherent twin resisted 9 times as much as in its one measurement, in each of two programs. Stacking faults in Al and Au differed from uncertain measurements by a factor of 1.5 on average. These energies haven't been compared with measurements."], "members": [{"member": "Cu (fcc)", "r²SCAN": 0.0536, "PBEsol": 0.0557, "LAK": 0.0543}, {"member": "Al (fcc)", "r²SCAN": 0.109, "PBEsol": 0.106, "LAK": 0.106}, {"member": "Au (fcc)", "r²SCAN": 0.0695, "PBEsol": 0.0793, "LAK": 0.0563, "PBEsol+SOC": 0.0993}, {"member": "Ir (fcc)", "r²SCAN": 0.134, "PBEsol": 0.134, "LAK": 0.137, "PBEsol+SOC": 0.203}, {"member": "Rh (fcc)", "r²SCAN": 0.101, "PBEsol": 0.103, "LAK": 0.0967}], "agreement": {"margin": 0.006, "all methods": {"on_each_member's_sign": {"agree": 5, "disagree": 0}, "on_each_pair's_order": {"agree": 8, "disagree": 0, "too_close_to_tell": 2}}, "PBEsol against r²SCAN": {"on_each_member's_sign": {"agree": 5, "disagree": 0}, "on_each_pair's_order": {"agree": 9, "disagree": 0, "too_close_to_tell": 1}, "mean_difference": 0.00218, "mean_absolute_difference_as_percent_of_the_mean_size": 3.6, "mean_absolute_difference_in_changes_between_members_as_percent_of_their_mean_size": 13.8}, "LAK against r²SCAN": {"on_each_member's_sign": {"agree": 5, "disagree": 0}, "on_each_pair's_order": {"agree": 9, "disagree": 0, "too_close_to_tell": 1}, "mean_difference": -0.00336, "mean_absolute_difference_as_percent_of_the_mean_size": 5.2, "mean_absolute_difference_in_changes_between_members_as_percent_of_their_mean_size": 18.7}, "PBEsol+SOC against r²SCAN": {"on_each_member's_sign": {"agree": 2, "disagree": 0}, "on_each_pair's_order": {"agree": 1, "disagree": 0}, "mean_difference": 0.0494, "mean_absolute_difference_as_percent_of_the_mean_size": 48.6, "mean_absolute_difference_in_changes_between_members_as_percent_of_their_mean_size": 60.8}}}, {"quantity": "the energy, in J/m²", "methods_and_checks": ["Plane-wave DFT, of a sharp fault that r²SCAN relaxed. A resistance is from the Landauer transmission, and leaves out the perfect crystals' ballistic one. This method missed its lab check. Aluminium's coherent twin resisted 9 times as much as in its one measurement, in each of two programs. Stacking faults in Al and Au differed from uncertain measurements by a factor of 1.5 on average. These energies haven't been compared with measurements."], "members": [{"member": "Cu (fcc)", "r²SCAN": 0.051, "PBEsol": 0.048, "RPBE": 0.039}, {"member": "Al (fcc)", "r²SCAN": 0.15, "PBEsol": 0.122, "RPBE": 0.115}, {"member": "Au (fcc)", "r²SCAN": 0.032, "PBEsol": 0.033, "RPBE": 0.026}, {"member": "Ir (fcc)", "r²SCAN": 0.439, "PBEsol": 0.391, "RPBE": 0.359}, {"member": "Rh (fcc)", "r²SCAN": 0.253, "PBEsol": 0.228, "RPBE": 0.198}], "agreement": {"margin": 0.02, "all methods": {"on_each_member's_sign": {"agree": 5, "disagree": 0}, "on_each_pair's_order": {"agree": 9, "disagree": 0, "too_close_to_tell": 1}}, "PBEsol against r²SCAN": {"on_each_member's_sign": {"agree": 5, "disagree": 0}, "on_each_pair's_order": {"agree": 9, "disagree": 0, "too_close_to_tell": 1}, "mean_difference": -0.0206, "mean_absolute_difference_as_percent_of_the_mean_size": 11.4, "mean_absolute_difference_in_changes_between_members_as_percent_of_their_mean_size": 12.1}, "RPBE against r²SCAN": {"on_each_member's_sign": {"agree": 5, "disagree": 0}, "on_each_pair's_order": {"agree": 9, "disagree": 0, "too_close_to_tell": 1}, "mean_difference": -0.0376, "mean_absolute_difference_as_percent_of_the_mean_size": 20.3, "mean_absolute_difference_in_changes_between_members_as_percent_of_their_mean_size": 18.8}}}]}